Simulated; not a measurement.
{"formula": "Ag6ZrF12", "space_group": "R-3", "property": "magnetic moments under pressure", "method": {"name": "r²SCAN, from cells of slightly less and more volume with the shape and atoms relaxed, at 0 K", "program": "dft", "known_error": "In our tests of r²SCAN on three strongly magnetic metals, the net moment's fall with pressure was within 12% of the measured one in two of them, but three times too small in YFe₂, and in 29 crystals whose d ln m/d ln V was 1 or more, another meta-GGA found no magnetic order in half, and typically differed by a factor of two in the rest."}, "notes": ["The remaining notes are on the crystal's structure and ground state.", "Without a U, r²SCAN can turn an insulating oxide or halide with moments into a metal.", "r²SCAN can give a metal moments that are too large, or that the real one lacks, and can choose the wrong order."], "values": {"log_moment_slope_with_log_volume": 0.03, "hydrostatic_bulk_modulus_GPa": 59.9}, "structure": {"cell": {"a": 10.207, "c": 9.678}, "sites": [["Ag", "18f", 0.037, 0.246, 0.6445], ["Zr", "3a", 0, 0, 0], ["F", "18f", 0.0168, 0.2308, 0.3969], ["F", "18f", 0.0473, 0.182, 0.8832]], "relaxed_in": "r²SCAN", "starting_structure": "a calculated one from the Alexandria database"}, "ground_state": {"method": "r²SCAN", "program": "dft", "energy_above_hull_meV_per_atom": 31, "magnetic_order": "ferromagnetic"}, "notes_on_the_results": {"notes": ["With 2% less and more volume (steps of 0.02 in ln V), and the shape and atoms relaxed, in the same magnetic order, the pressure changes by +1.28 and −1.12 GPa, which is a bulk modulus of 59.9 GPa. Each 1% of volume changes a by 0.41% and c by 0.18%.", "The integral of the spin density's size, which is 0.11 μB per atom, changes by −0.05% when squeezed and by +0.08% when stretched, so d ln m/d ln V is 0.03. The net moment doesn't change.", "The remaining notes are on the crystal's structure and ground state.", "The ground state's Fermi level lies about 0.3 eV below a gap of about 1.7 eV, with 2 holes between them for every 19 atoms."]}, "run_times": {"this_property": ["r²SCAN relaxation in a fixed cell, 7 runs (19 atoms, 320 k-points, spin-polarised): from 26 s (1 step) to 72 s (5 steps) on 16 vCPUs (AMD EPYC), summing to 5.9 min."]}}